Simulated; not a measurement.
{"formula": "AlSb", "space_group": "F-43m", "property": "a dopant's or impurity's charge states, levels and formation energy", "of": {"defect": "Ge on Sb's site"}, "series": ["Guests on Sb's site in AlSb (F-43m)", "Ge on Sb's site in different crystals"], "results": {"r²SCAN+rVV10": {"method": {"name": "r²SCAN+rVV10 supercell at one k-point, searched from several starting structures in PBEsol, corrected for its size, and set against HSE06's band edges, with the energies of the states that are stable or nearly so from a larger supercell of 128 atoms at four k-points", "program": "VASP 6.6.1 for the supercells and the alignment of the band edges, and our DFT code for the host's permittivities, gap in HSE06 and competing phases, with our own scripts for the search, the relaxations and the size correction", "known_error": "As it's run here, 23 levels of single acceptors were 0.20 eV from measured ones on average, or 48% of their mean depth, and mostly too deep. It gave no value for 1 more, which may be the harder ones. The tests of the method as it's run here weren't blind: the calculation, and our rules for which values count, were refined after results on those cases had been seen, though nothing was fitted to them. With earlier builds and no larger supercell, a blind test missed our pass mark on 15 acceptors, whose depths were 0.20 eV from measured ones on average (75% of the mean depth), and mostly too large. Formation energies were checked only for 8 interstitial 3d metals in Si, and were 0.43 eV (16%) from measured ones on average, and mostly too low.", "formation_energies": "They are VASP's, all raised by 0.05 eV, which is our DFT code's difference from it on single points at a charge of −1, each with its own elements. That is because VASP's PAW files here are lighter."}, "values": {"host_band_gap_in_HSE06_eV": 1.76, "stable_charges": [0, -1], "transition_levels": [{"charges": "0/-1", "rests_on": "a hydrogen-like model with r²SCAN's band mass", "above_valence_band_eV": 0.06, "below_conduction_band_eV": 1.7, "kind": "shallow acceptor"}], "formation_energy_with_fermi_level_at_valence_band_top_eV": {"0": 0.92, "-1": 0.97}, "formation_energy_with_fermi_level_in_mid_gap_eV": 0.09, "growth_for_these_energies": {"favours_the_defect": "most", "chemical_potentials_from_elements_at_0_K_eV": {"Ge": 0.0, "Sb": -0.48}, "in_equilibrium_with": ["elemental Al", "elemental Ge"]}}, "bader_charges": {"method": "Bader's partition of r²SCAN+rVV10's density in our DFT code, on VASP's structures and spins, in units of e. They are usually much smaller than formal charges.", "by_the_cell's_charge": {"−1": {"guest": -2.22, "atom_that_it_replaces": -1.84, "nearest_neighbours": [{"element": "Al", "count": 4, "mean_charge": 1.81, "in_the_perfect_crystal": 1.84}]}}}, "second_code": {"method": "Our DFT code repeated the stable states in r²SCAN+rVV10 as single points on VASP's structures and spins, with its own PAW files and its own energies of the elements. It then searched each for a lower electronic state, with the spin free and the atoms held. The structures, the band edges, any change in a larger supercell and any hydrogen-like estimate are taken from the first calculation, so those aren't checked.", "formation_energy_from_the_elements_in_mid_gap": {"VASP_eV": 0.52, "dft_eV": 0.57, "difference_as_percent": 9.0}, "search_by_charge": {"−1": "It found no state more than 0.05 eV lower."}}}, "HSE06": {"method": {"name": "HSE06 supercell at one k-point, with the atoms relaxed from where r²SCAN+rVV10 left them after a search in PBEsol, and corrected for its size, with r²SCAN+rVV10's changes of energy in a larger supercell of 128 atoms at four k-points", "program": "Our DFT code, after the semilocal runs in VASP 6.6.1, with our own scripts for the search, the relaxations and the size correction", "known_error": "As it's run here, 22 levels of single acceptors were 0.12 eV from measured ones on average, or 29% of their mean depth. It gave no value for 2 more, which may be the harder ones. The tests of the method as it's run here weren't blind: the calculation, and our rules for which values count, were refined after results on those cases had been seen, though nothing was fitted to them."}, "values": {"host_band_gap_eV": 1.76, "stable_charges": [0, -1], "transition_levels": [{"charges": "0/-1", "rests_on": "a hydrogen-like model with r²SCAN's band mass", "above_valence_band_eV": 0.06, "below_conduction_band_eV": 1.7, "kind": "shallow acceptor"}]}}, "DD-RSH-CAM": {"method": {"name": "DD-RSH-CAM supercell at one k-point, with the atoms relaxed from where r²SCAN+rVV10 left them after a search in PBEsol, and corrected for its size, with r²SCAN+rVV10's changes of energy in a larger supercell of 128 atoms at four k-points", "program": "Our DFT code, after the semilocal runs in VASP 6.6.1, with our own scripts for the search, the relaxations and the size correction", "known_error": "As it's run here, 20 levels of single acceptors were 0.53 eV from measured ones on average, or 122% of their mean depth, and mostly too deep. We count that as a miss. It gave no value for 4 more, which may be the harder ones. The tests of the method as it's run here weren't blind: the calculation, and our rules for which values count, were refined after results on those cases had been seen, though nothing was fitted to them."}, "values": {"host_band_gap_eV": 1.79, "stable_charges": [0, -1], "transition_levels": [{"charges": "0/-1", "rests_on": "a hydrogen-like model with r²SCAN's band mass", "above_valence_band_eV": 0.06, "below_conduction_band_eV": 1.74, "kind": "shallow acceptor"}]}}}, "agreement": "The functionals r²SCAN+rVV10, HSE06 and DD-RSH-CAM agree that this defect can turn negative (an acceptor level), and that it is stable at a charge of 0 and −1. A level counts here however deep it is, and needn't dope the crystal. The one level that can be compared is (0/−1): r²SCAN+rVV10, HSE06 and DD-RSH-CAM make it shallow by the same hydrogen-like model, and differ by under 1% of the gap. These results aren't independent: the hybrids start from r²SCAN+rVV10's structures and spins, or from each other's, and try no other charge, and r²SCAN+rVV10 takes HSE06's band edges.", "formation_energy_from_the_elements_in_mid_gap": {"about": "The guest comes from its element at 0 K, and any atom that it replaces returns to its own, so no compound limits their chemical potentials. The Fermi level is in the middle of HSE06's gap, and each method has its own lowest charge there. The elements have r²SCAN's structures and magnetic orders in each method, but for weak moments and moves worth under 0.05 eV, and any change that r²SCAN found in a larger supercell is added in each. Unless it's noted otherwise, the r²SCAN and rev-vdW-DF2 values are VASP's, shifted by our DFT code's difference from it on single points in r²SCAN. The HSE06 value comes from the same code and supercells as its levels, with no dispersion forces. The rev-vdW-DF2 value comes from single points in VASP on r²SCAN's structures and spins, at each charge within 0.5 eV of the lowest in r²SCAN. HSE06's and rev-vdW-DF2's formation energies haven't been checked against measurements.", "r²SCAN+rVV10": {"program": "VASP, shifted towards our DFT code", "charge": -1, "energy_eV": 0.57}, "HSE06": {"program": "our DFT code", "charge": -1, "energy_eV": 0.56, "by_charge_with_fermi_level_at_valence_band_top_eV": {"−1": 1.44}}, "rev-vdW-DF2": {"program": "VASP, shifted towards our DFT code", "charge": -1, "energy_eV": 0.31}, "agreement": {"on_the_sign": "they agree", "spread_eV": 0.26, "spread_as_percent_of_the_mean_size": 54}}, "explaining_quantities": {"about": "These are for the first supercell, and the charges that came out stable, except those whose energy is only an estimate. Each functional relaxes from the last one's structure, and stops once it's predicted to gain under 8 meV more (16 in r²SCAN, after its first step), so distances may be a few hundredths of an Å off its own minimum, or still the last one's. One k-point can split bonds that should be equal, by as much as 6% for a soft centre in a narrow gap, and so a splitting of that size doesn't show a real distortion. A guest's move off its site may be false too. Orbitals are Kohn–Sham ones at the supercell's one k-point, which misses the band edges, and count from that functional's own valence-band top with no correction for the cell's charge, so they aren't transition levels. The nearest atoms needn't all be bonded.", "host_band_edges_on_r²SCAN+rVV10's_structure_with_the_mean_potentials_aligned": {"r²SCAN+rVV10": {"valence_band_top_eV": 0.0, "conduction_band_bottom_eV": 1.42}, "HSE06": {"valence_band_top_eV": -0.26, "conduction_band_bottom_eV": 1.49}}, "host_static_permittivity_in_r²SCAN_principal_values": [11.5, 11.5, 11.5], "r²SCAN+rVV10": {"moments_and_shares": "within VASP's atomic spheres", "nearest_atoms_of_the_replaced_atom_Å": {"Al": [2.67, 2.67, 2.67, 2.67]}, "by_charge": {"-1": {"no_atom_moved_in_this_functional": true, "nearest_atoms_Å": {"Al": [2.48, 2.48, 2.48, 2.48]}, "guest_off_its_site_Å": 0.02, "largest_move_of_a_host_atom_Å": 0.2, "the_cell's_moment_μB": 0, "highest_filled_orbital": {"eV": 0.0, "percent_on_the_guest": 7}, "lowest_empty_orbital": {"eV": 1.78, "percent_on_the_guest": 2}}}}, "HSE06": {"moments_and_shares": "Hirshfeld's and Voronoi's, in our DFT code", "nearest_atoms_of_the_replaced_atom_Å": {"Al": [2.67, 2.67, 2.67, 2.67]}, "by_charge": {"-1": {"no_atom_moved_in_this_functional": true, "nearest_atoms_Å": {"Al": [2.48, 2.48, 2.48, 2.48]}, "guest_off_its_site_Å": 0.02, "largest_move_of_a_host_atom_Å": 0.2, "the_cell's_moment_μB": 0, "highest_filled_orbital": {"eV": -0.05, "percent_on_the_guest": 5}, "lowest_empty_orbital": {"eV": 2.12, "percent_on_the_guest": 1}}}}, "DD-RSH-CAM": {"moments_and_shares": "Hirshfeld's and Voronoi's, in our DFT code", "nearest_atoms_of_the_replaced_atom_Å": {"Al": [2.67, 2.67, 2.67, 2.67]}, "by_charge": {"-1": {"no_atom_moved_in_this_functional": true, "nearest_atoms_Å": {"Al": [2.48, 2.48, 2.48, 2.48]}, "guest_off_its_site_Å": 0.02, "largest_move_of_a_host_atom_Å": 0.2, "the_cell's_moment_μB": 0, "highest_filled_orbital": {"eV": -0.05, "percent_on_the_guest": 5}, "lowest_empty_orbital": {"eV": 2.15, "percent_on_the_guest": 1}}}}}, "structure": {"host": {"relaxed_in": "r²SCAN+rVV10", "relaxed_by": "our DFT code", "cell": {"a": 6.158}, "sites": [["Al", "4a", 0, 0, 0], ["Sb", "4c", 0.25, 0.25, 0.25]], "starting_structure": "a measured one from the Crystallography Open Database"}, "defect_in_r²SCAN+rVV10": {"supercell_vectors_Å": [[9.237, 0.0, -9.237], [0.0, 9.237, -9.237], [9.237, 9.237, 0.0]], "the_16_nearest_atoms_from_the_guest_by_charge_Å": {"-1": [["Al", 1.44, 1.41, -1.44], ["Al", -1.45, 1.41, 1.43], ["Al", -1.42, -1.45, -1.42], ["Al", 1.42, -1.46, 1.42], ["Sb", -0.03, 3.04, 3.05], ["Sb", 3.06, 3.04, -0.03], ["Sb", 3.05, -0.04, 3.05], ["Sb", 0.03, 3.04, -3.06], ["Sb", -3.06, 3.04, 0.02], ["Sb", -3.05, -0.04, -3.05], ["Sb", -3.07, 0.0, 3.06], ["Sb", 0.01, -3.07, 3.06], ["Sb", -3.06, -3.07, -0.02], ["Sb", 3.06, 0.0, -3.07], ["Sb", -0.02, -3.07, -3.06], ["Sb", 3.06, -3.07, 0.01]]}}}, "notes": {"on all the methods": ["Charges from +1 to −1 were calculated, in a supercell of 54 atoms whose images lie 13.1 Å apart. There, at one mean-value k-point, away from Γ, VASP relaxed twelve defect structures with PBEsol, and then, with r²SCAN+rVV10, the best at each charge that the defect held. A relaxation stops, often at its first step in the second functional, once it is predicted to gain under 4 meV more in the first or 8 meV in the second (16 after its first step), and that gain is counted. One that runs out of steps may have up to 50 meV left. The size correction (after Kumagai and Oba) uses a static permittivity of 11.5. Of the structures in PBEsol, 4 began from random distortions, at a charge of −1. Where PBEsol left other forms near the best there, the lowest few were relaxed in r²SCAN+rVV10 too. That stage found no clearly lower state that is counted.", "At a charge of −1, it has 4 Al at 2.48 Å, where Sb had 4 Al at 2.67 Å.", "Only the nearest neighbours are listed, so longer bonds may be left out.", "Every value leaves out spin–orbit coupling, which in r²SCAN+rVV10 narrows the host's gap by 0.21 eV (14%).", "The host was relaxed with its symmetry kept. On a coarser k-mesh that both codes took, VASP's gap with the supercell's PAW files differs from our DFT code's in HSE06 by +0.052 eV (+3.0%), and in DD-RSH-CAM by +0.204 eV (+11.4%). The conduction-band bottom is set by our DFT code's gap, so depths below it from VASP's cells would change by as much against VASP's own.", "DD-RSH-CAM's share of exact exchange comes from the electronic permittivity in r²SCAN, and wasn't made self-consistent. Fitted to the screening in the random-phase approximation on r²SCAN's bands, its inverse range is 1.14 Å⁻¹.", "The search can still miss a lower structure. In 91 settled defects of a random sample, twelve further random starting structures at each charge that they held lowered the least energy at some Fermi level by over 0.1 eV in 11, in r²SCAN's first supercell. The median of those falls was 0.4 eV (17% of the gap), and the largest 1.9 eV. Counting unstable charges too, 27 of 424 states fell by over 0.1 eV. This record's values include no such further random structures.", "To scale any error here, 0.1 eV is 5.7% of this crystal's gap in HSE06. The tests and other runs of ours that the methods' notes cite mostly used earlier builds of the programs."], "on r²SCAN+rVV10": ["Aligned by the mean electrostatic potential, HSE06's valence-band top lies 0.26 eV below r²SCAN+rVV10's, and its conduction-band bottom 0.07 eV above r²SCAN+rVV10's, whose gap is 1.42 eV with the supercell's settings. Unless it is said below, a deep level stays put while those edges move, so its depth changes by that edge's shift.", "With r²SCAN+rVV10, VASP also relaxed the states that are stable or nearly so in a larger supercell, of 128 atoms whose images lie 17.4 Å apart, and corrected them likewise. That changed their energies by −0.02 eV at −1. In that cell they and the perfect crystal were last relaxed with four k-points in place of one, which by itself changed their energies by up to 0.01 eV. The results include those changes, while the structures are the first cell's. Any other charge takes the change of the nearest one that was repeated. Counting from the valence-band top, the first cell alone gave (0/−1) shallow, about 0.055 eV from the valence-band top by a hydrogen-like model.", "The level (0/−1) is shallow: no deeper state of its hole was found by a search that began in PBEsol, and a hydrogen-like model with a calculated band mass of 0.54 free-electron masses binds it by roughly 0.055 eV.", "With the Fermi level less than 0.79 eV below the conduction-band bottom its energy is below zero, so it would form until it had pushed the Fermi level back.", "The chemical potentials rest on energies at 0 K in r²SCAN+rVV10, by our DFT code, of the elements, the host and any competing phases, each relaxed within its symmetry and searched for lower magnetic states in small cells. Those phases were picked from lists of known and predicted crystals by earlier calculations and learned potentials' estimates, so one may have been missed. Unmeasured cells that seem to be only the host with a little of the guest weren't counted."], "on HSE06": ["Our DFT code then relaxed the perfect cell and two of the defect's structures in HSE06, on the same lattice but without dispersion forces. The perfect cell's atoms hardly moved. The valence-band top is the perfect cell's highest level, moved by HSE06's step from its k-point to the true top, and the gap of 1.8 eV is HSE06's by our DFT code.", "At each structure's end our DFT code searched for a lower electronic state, with the net spin free. The atoms were held in that search, so it can miss a state that is lower only once they have moved. For the states that count it found none more than 0.03 eV lower.", "With r²SCAN+rVV10, VASP also relaxed the states that are stable or nearly so in a larger supercell, of 128 atoms whose images lie 17.4 Å apart, and corrected them likewise. That changed their energies by −0.02 eV at −1. In that cell they and the perfect crystal were last relaxed with four k-points in place of one, which by itself changed their energies by up to 0.01 eV. HSE06 wasn't run in that cell, and its energies at those charges are given the same changes. Any other charge takes the change of the nearest one that was repeated.", "As the Fermi level rises through the gap, the defect's charge goes from 0 to −1. (0/−1) is shallow: no deeper state of its hole was found, and a hydrogen-like model with a calculated band mass of 0.54 free-electron masses binds it by roughly 0.055 eV. No positive state was found to be stable in the gap.", "Counting from the valence-band top, the study from r²SCAN+rVV10's energies, in the same gap, has (0/−1) shallow, about 0.055 eV from the valence-band top by a hydrogen-like model.", "In HSE06 some of the charge is in a band at a charge of 0, so that state is left out.", "The defect's own relaxation in HSE06 gained 0.00 eV at −1.", "These further numbers aren't settled. A state at a charge of 0 isn't counted, since some of the charge is in a band. If it is counted, then by HSE06's own states, at 0 and −1, (0/−1) lies 0.16 eV above the valence-band top. The energy of so spread a hole depends on the cell. At its one k-point, the perfect crystal's highest filled level lies 0.14 eV below the valence-band top, and the hole gains up to 0.08 eV by exchange with itself.", "A shallow level's depth isn't the hybrid's own, since the model takes the mass and permittivity that the study in r²SCAN used."], "on DD-RSH-CAM": ["Our DFT code then relaxed the perfect cell and two of the defect's structures in DD-RSH-CAM, on the same lattice but without dispersion forces. The perfect cell's atoms hardly moved. The valence-band top is the perfect cell's highest level, moved by DD-RSH-CAM's step from its k-point to the true top, and the gap of 1.8 eV is DD-RSH-CAM's by our DFT code. DD-RSH-CAM's share of exact exchange falls from 100% at short range to 10% at long range, which is the inverse of the crystal's electronic permittivity, and is half way between at 0.4 Å.", "At each structure's end our DFT code searched for a lower electronic state, with the net spin free. The atoms were held in that search, so it can miss a state that is lower only once they have moved. For the states that count it found none more than 0.03 eV lower.", "With r²SCAN+rVV10, VASP also relaxed the states that are stable or nearly so in a larger supercell, of 128 atoms whose images lie 17.4 Å apart, and corrected them likewise. That changed their energies by −0.02 eV at −1. In that cell they and the perfect crystal were last relaxed with four k-points in place of one, which by itself changed their energies by up to 0.01 eV. DD-RSH-CAM wasn't run in that cell, and its energies at those charges are given the same changes. Any other charge takes the change of the nearest one that was repeated.", "As the Fermi level rises through the gap, the defect's charge goes from 0 to −1. (0/−1) is shallow: no deeper state of its hole was found, and a hydrogen-like model with a calculated band mass of 0.54 free-electron masses binds it by roughly 0.055 eV. No positive state was found to be stable in the gap.", "Counting from the valence-band top, the study from r²SCAN+rVV10's energies, in HSE06's gap of 1.8 eV, has (0/−1) shallow, about 0.055 eV from the valence-band top by a hydrogen-like model.", "In DD-RSH-CAM some of the charge is in a band at a charge of 0, so that state is left out.", "The defect's own relaxation in DD-RSH-CAM gained 0.00 eV at −1.", "These further numbers aren't settled. A state at a charge of 0 isn't counted, since some of the charge is in a band. If it is counted, then by DD-RSH-CAM's own states, at 0 and −1, (0/−1) lies 0.24 eV above the valence-band top. The energy of so spread a hole depends on the cell. At its one k-point, the perfect crystal's highest filled level lies 0.14 eV below the valence-band top, and the hole gains up to 0.16 eV by exchange with itself.", "A shallow level's depth isn't the hybrid's own, since the model takes the mass and permittivity that the study in r²SCAN used."]}, "run_times": ["HSE06 single point, with a search for lower states, in our DFT code (54 atoms): 125 s on 8 vCPUs (AMD EPYC).", "HSE06 relaxation, with a search for lower states, in our DFT code (54 atoms): 87 s on 8 vCPUs (AMD EPYC).", "HSE06 band edges of the host in our DFT code (2 atoms): 5 s on 16 vCPUs (AMD EPYC).", "HSE06 relaxation, with a search for lower states, in our DFT code, 2 runs (54 atoms): 13 to 16 s each on one H200.", "DD-RSH-CAM single point, with a search for lower states, in our DFT code (54 atoms): 146 s on 8 vCPUs (AMD EPYC).", "DD-RSH-CAM relaxation, with a search for lower states, in our DFT code (54 atoms): 109 s on 8 vCPUs (AMD EPYC).", "DD-RSH-CAM band edges of the host in our DFT code (2 atoms): 6 s on 16 vCPUs (AMD EPYC).", "DD-RSH-CAM relaxation, with a search for lower states, in our DFT code, 2 runs (54 atoms): 19 to 20 s each on one H200.", "HSE06 single point of a reference in our DFT code, 2 runs (2 atoms): 16 to 18 s each on 8 vCPUs (AMD EPYC).", "r²SCAN+rVV10 single point, with a search for lower states, in our DFT code, 2 runs (54 atoms): 59 to 103 s each on 8 vCPUs (Intel Xeon).", "r²SCAN+rVV10 single point of a reference in our DFT code, 2 runs (2 atoms): 5 s each on 8 vCPUs (Intel Xeon)."]}